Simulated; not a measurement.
{"formula": "BaZnF4", "space_group": "Cmc2_1", "property": "point defect", "of": {"defect": "Ba vacancy"}, "method": {"name": "r²SCAN supercell at one k-point, searched from several starting structures in PBEsol, corrected for its size, and set against HSE06's band edges", "program": "VASP 6.6.1, with our DFT code for the band edges and the permittivity, and pydefect 0.10.1 for the correction", "known_error": "This sort of defect wasn't checked systematically, but donors' levels deeper than 0.1 eV were 0.4 eV from measured ones on average, and anion vacancies' 0.6 eV, and localised holes were up to 0.8 eV too deep; formation energies were 0.5 eV off for Schottky and Frenkel pairs, nearly all in halides, and a like calculation of neutral oxygen vacancies was 0.8 eV off."}, "notes": ["Charges from +2 to −2 were calculated, in a supercell of 48 atoms whose images lie 9.5 Å apart. There, at one mean-value k-point, away from Γ, VASP relaxed 32 defect structures with PBEsol, and then, with r²SCAN, the best at each charge that the defect held. A relaxation stops, often at its first step in the second functional, once it is predicted to gain under 4 meV more in the first or 8 meV in the second, and that gain is counted. One that runs out of steps may have up to 50 meV left. The size correction (after Kumagai and Oba) uses a static permittivity of 9.7 to 16.3 by axis.", "The remaining notes are on the crystal's structure and ground state.", "The gap of a halide in r²SCAN is typically 25 to 35% too narrow, by our tests."], "caution": "Some of these results are doubtful; see the notes after them.", "structure": {"cell": {"a": 4.212, "b": 14.497, "c": 5.823}, "sites": [["Ba", "4a", 0, 0.1463, 0], ["Zn", "4a", 0, 0.4122, 0.0375], ["F", "4a", 0, 0.0777, 0.5483], ["F", "4a", 0, 0.3012, 0.2394], ["F", "4a", 0, 0.3312, 0.767], ["F", "4a", 0, 0.4718, 0.3615]], "relaxed_in": "r²SCAN", "starting_structure": "a measured one from the Crystallography Open Database"}, "values": {"host_band_gap_eV": 7.14, "stable_charges": [0, -1, -2], "further_charges_may_be_stable": true, "transition_levels": [{"charges": "0/-1", "above_valence_band_eV": null, "below_conduction_band_eV": null}, {"charges": "-1/-2", "above_valence_band_eV": 2.23, "below_conduction_band_eV": 4.9, "kind": "hole localised at the defect"}], "formation_energy_with_fermi_level_at_valence_band_top_eV": {"0": null, "-1": 3.47, "-2": 5.71}, "formation_energy_with_fermi_level_in_mid_gap_eV": -1.43, "growth_for_these_energies": {"favours_the_defect": "most", "chemical_potentials_from_elements_at_0_K_eV": {"Ba": -10.37}, "in_equilibrium_with": ["F₂ gas at 1000 K and 1 bar", "solid BaF₂ from the Materials Project"]}, "opposite_growth": {"chemical_potentials_from_elements_at_0_K_eV": {"Ba": -4.64}, "in_equilibrium_with": ["elemental Zn", "solid BaF₂ from the Materials Project", "solid Ba₆Zn₇F₂₆ from the Materials Project"], "adds_to_formation_energy_eV": 5.73}, "unpaired_electrons": {"-1": 1, "-2": 0}, "capture_of_a_carrier": {"charge_before": -1, "captures": "electron", "zero_phonon_line_eV": 4.9, "relaxation_energy_eV": 1.71, "mean_phonon_energy_meV": 60, "huang_rhys_factor": 28.4, "classical_barrier_to_nonradiative_capture_eV": 1.49, "emission_peak_if_radiative_eV": 3.19, "emission_width_at_300_K_eV": 0.83}}, "ground_state": {"method": "r²SCAN", "program": "our DFT code", "energy_above_hull_meV_per_atom": 2, "magnetic_order": "none"}, "notes_on_the_results": {"notes": ["Aligned by the mean electrostatic potential, HSE06's valence-band top lies 1.31 eV below r²SCAN's, and its conduction-band bottom 0.45 eV above r²SCAN's, whose gap is 5.37 eV with the supercell's settings. Unless it is said below, a deep level stays put while those edges move, so its depth changes by that edge's shift.", "The level (0/−1) isn't given: a further hole may well be held like the one before it, but this method can't show how deeply. At the level (−1/−2) the hole is localised on a single Zn (one with 6 F neighbours). Its energy is taken from the orbital that it empties, in the distorted cell with that orbital filled, since r²SCAN would spread it out, and moves with the valence-band top from r²SCAN to HSE06. It isn't known whether the defect can turn positive.", "At a charge of −2, its 9 nearest F (at first 2.64 to 3.00 Å away) move by up to 0.3 Å outwards. At a charge of −1 the defect has the localised hole. 57% of its orbital is on one Zn, with 39% in all on four F nearby. The Zn's 6 bonds to F, of 1.95 to 2.22 Å, shorten by between 0.02 and 0.15 Å.", "At a charge of 0 it or the atoms near it can rearrange, but the best such structure that was found misses being stable by 0.54 eV where it comes nearest: one F atom nearby moves 2.1 Å, and then has 2 F at 1.68 to 1.78 Å.", "These energies put the crystal 2 meV per atom above its competing phases of other formulas, which is within the functional's error, so it is taken as level with them, which narrows the chemical potentials' range or fixes them.", "At a charge of −1 the defect can capture an electron from the conduction-band bottom, which frees 4.90 eV. The atoms then move, by 4.3 amu^½ Å in mass-weighted distance, and give 1.71 eV to phonons, so the emission peaks at 3.19 eV. Of that relaxation, 0.67 eV is the correction for the cell's size, mostly for the ions' polarisation beyond it. The motion and its forces are only those within the cell. By the forces that set off that motion, the phonons' mean energy is 60 meV, and so the Huang–Rhys factor is 28. That makes the band 0.76 eV wide at half its height in the cold, and 0.83 eV at 300 K. The two states' parabolas cross 1.5 eV up, which is the classical barrier to capture without light. Any error in HSE06's gap passes into these energies. Stiff modes rule the phonons' mean energy, so the Huang–Rhys factor is a lower bound. The electron is taken from its band's edge, though by this method it first traps itself in this crystal, by 0.46 eV, which would lower the zero-phonon line by as much. In our tests in GaN, this method's emission peaks were 0.15 to 0.9 eV too low.", "At a charge of +2 and 0 at least one starting structure didn't settle, or rearranged the whole cell, and is left out. At a charge of 0 or above, the vacancy's holes can bond the anions around it in many ways. So further starting structures brought those anions together, or moved one towards the empty site. The most promising new structures, if any, were also relaxed in r²SCAN, and count where it finds them clearly lower. A still lower one isn't ruled out.", "These further numbers aren't settled. By r²SCAN's own states, at 0 and −2, without the trapped one, (0/−2) lies 0.95 eV above the valence-band top.", "With the Fermi level at the conduction-band bottom, Zn on Ba's site and a distant vacancy of Zn together cost 1.9 eV less, so there this vacancy may turn into such a pair. By this method a hole also traps itself in the perfect crystal, by 1.40 eV, so no more than the rest of its depth binds it to the defect.", "These numbers aren't settled, and are only for information. With the Fermi level at the valence-band top, the formation energy came out at 3.27 eV or less at a charge of 0. A bound isn't a run's energy, but that of the next charge with a weakly bound carrier added.", "F₂ is taken as no richer than at 1000 K and 1 bar, and all else is at 0 K. With the Fermi level less than 4.28 eV below the conduction-band bottom its energy is below zero, so it would form until it had pushed the Fermi level back.", "Only the nearest neighbours are listed, so longer bonds may be left out. HSE06 often makes so wide a gap too narrow, by a few tenths of an eV or, in the widest, by over 2 eV, so levels may lie further from one edge or both than is given, and one just inside the true gap may be missed. The edges' error also passes into the formation energies of charged states, and of those with a shallow or localised carrier."]}, "run_times": {"this_property": ["Our DFT code, r²SCAN single point (12 atoms, 48 k-points): 11 s on 4 vCPUs (AMD EPYC).", "Our DFT code, HSE06 single point with band energies (12 atoms, 36 k-points, bands at 3 k-points): 51 s on 16 vCPUs (AMD EPYC).", "Our DFT code, r²SCAN single point with band energies (12 atoms, 135 k-points, bands at 4 k-points): 13 s on 4 vCPUs (AMD EPYC).", "Our DFT code, r²SCAN DFPT Γ-point phonons, permittivity and Born charges with their ground state (12 atoms, 48 k-points, further k-points of its own for the field's response): 24 s on 16 vCPUs (AMD EPYC).", "pydefect, finite-size charge corrections, 27 runs: 2 to 3 s each on 4 vCPUs, summing to 62 s.", "Its runs, timed or not, include those on the perfect crystal, and any on an element, but not those behind its hull of competing phases."]}}